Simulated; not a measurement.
{"formula": "Ti5AuGa2", "space_group": "I4/mcm", "property": "altermagnetism and spin splitting", "method": {"name": "r²SCAN", "program": "The DFT code and BoltzTraP2 26.3.1", "known_error": "Its classing of a given order agreed with a second analysis for all 137 antiferromagnets in our tests, and r²SCAN overstated the largest splitting by 40% in the one metal that we set against photoemission (Yang et al., arXiv:2405.12575)."}, "notes": ["The remaining notes are on the crystal's structure and ground state.", "r²SCAN can give a metal moments that are too large, or that the real one lacks, and can choose the wrong order."], "caution": "The crystal's structure or ground state is in some doubt; see the notes after the results.", "values": {"is_altermagnet": true, "largest_spin_moment_within_a_sphere_μB": 0.77, "wave_type": "d", "mean_splitting_in_the_top_1_eV_of_filled_states_eV": 0.037, "mean_splitting_in_the_bottom_1_eV_of_empty_states_eV": 0.045, "largest_splitting_in_those_filled_states_eV": 0.262, "largest_spin_polarisation_of_a_current_percent": 30, "is_clearly_below_other_sorts_of_order": null, "best_other_order_less_best_altermagnet_meV_per_magnetic_atom": 6.8}, "structure": {"cell": {"a": 6.935, "c": 11.14}, "sites": [["Ti", "4c", 0, 0, 0], ["Ti", "16l", 0.1582, 0.6582, 0.1567], ["Au", "4a", 0, 0, 0.25], ["Ga", "8h", 0.362, 0.862, 0]], "relaxed_in": "r²SCAN", "starting_structure": "a calculated one from the Alexandria database"}, "ground_state": {"method": "r²SCAN", "program": "dft", "energy_above_hull_meV_per_atom": 68, "magnetic_order": "antiferromagnetic"}, "notes_on_the_results": {"notes": ["In the calculated order, spins are parallel out to 2.75 Å, and opposed in half of the Ti2–Ti2 pairs at 3.02 Å and in all at 3.10 Å. An element's sites are numbered as they come in the structure. The real crystal's pattern can be another.", "It is an altermagnet, of d-wave type. No translation or inversion takes one spin's atoms to the other's, but a twofold rotation does. So the two spins' bands are split, with a sign that changes across two surfaces through Γ. Of the orders that were searched, the best that isn't an altermagnet lies 6.8 meV per magnetic atom higher. An order that alternates from cell to cell is no altermagnet. For each of the 4 distinct ways to double the cell, the one that is most like this order was also run, with no atom moved from this order's own relaxed structure. The lowest of those, which alternates across the (110) planes, lies 26 meV per magnetic atom higher. The energy that is given for the best other order counts the lowest of the doubled cells too.", "The splittings leave out spin–orbit coupling, and are between each band and the same band of the other spin at its k-point. A mean splitting is over a mesh of 251 k-points that is skewed to keep off the planes where symmetry allows no splitting. The largest splitting found in the top 1 eV of the filled states is 0.26 eV, between −0.53 and −0.27 eV from the Fermi level, at a point near k = (0.5, 0.07, 0.37). Bands are paired in order of energy, which understates a splitting where they cross. By BoltzTraP2, at 300 K and with one relaxation time for both spins, a current is polarised by up to 30%, one way along [2 0 1] and the other way along [2 0 −1]. Here k is in the reciprocal axes of the conventional cell.", "The remaining notes are on the crystal's structure and ground state.", "In its magnetic order, a distortion strains the crystal by up to 0.2%, which is averaged out in the structure that is given."]}, "run_times": {"this_property": ["r²SCAN single point with band energies (16 atoms, 300 k-points, bands at 125 k-points, spin-polarised): 75 s on 16 vCPUs (Intel Xeon).", "BoltzTraP2, band interpolation and Boltzmann transport for one spin (16 atoms, 10 bands, 214 irreducible k-points): 3 s on 16 vCPUs (AMD EPYC).", "r²SCAN single point, 6 runs (spin-polarised): from 34 s (16 atoms, 6×6×6 k-mesh) to 13 min (32 atoms, 108 k-points) on 16 vCPUs, summing to 24 min.", "Together these used 6.7 vCPU-hours."]}}